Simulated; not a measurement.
{"formula": "MnPd6Au", "space_group": "P4/mmm", "property": "relaxed structure and formation energy", "method": {"name": "r²SCAN", "program": "dft", "known_error": "On magnetic metals in our tests, it missed measured formation enthalpies by 0.08 eV per atom and volumes by 2% on average. Its competing phases and elements may have used any of our builds. Put on one zero, their energies agreed within 0.13 meV per atom in nine of ten, but about one magnetic run in fifty ended in another state."}, "notes": ["A learned potential took the relaxation's first steps, and DFT finished it. No distortion of lower symmetry was looked for, except any that an order of spins or orbitals brings, so the crystal may be unstable against one.", "The values with spin–orbit coupling rest on a further run, with no atom moved and the spins started along c. All the others leave it out.", "The hull is built from a list of measured and predicted phases of these elements, in the same method. Most of those were relaxed by a learned potential and then loosely by DFT, which in a few left the potential's cell as it was.", "In our tests the cohesive energies of 22 transition metals missed by 0.4 eV per atom on average, and a compound carries its elements' errors in proportion.", "The states at the Fermi level are averaged over about 0.1 eV.", "A label such as Pd1 counts that element's sites, in the structure's order.", "The formation energy is relative to antiferromagnetic δ-Mn (lower in r²SCAN than its usual form), fcc Pd (ferromagnetic in r²SCAN, unlike the real metal; the moments lower that metal by about 10 meV per Pd atom) and fcc Au.", "Our list of phases has no other structure of this formula, so none was compared.", "r²SCAN can give a metal moments that are too large, or that the real one lacks, and can choose the wrong order."], "values": {"formation_energy_eV_per_atom": -0.22, "energy_above_hull_meV_per_atom": 4, "cohesive_energy_eV_per_atom": 4.13, "band_gap_eV": 0.0, "states_at_fermi_level_per_eV_per_atom": 0.88, "unenhanced_sommerfeld_coefficient_mJ_per_K2_per_mol_of_atoms": 2.07, "density_g_per_cm3": 12.15, "volume_Å3_per_atom": 15.21, "magnetic_order": "antiferromagnetic", "kind_of_order_is_decided_in_this_method": true, "net_moment_μB_per_formula_unit": 0.0, "formation_energy_with_spin_orbit_eV_per_atom": -0.221, "band_gap_with_spin_orbit_eV": 0.0, "states_at_fermi_level_with_spin_orbit_per_eV_per_atom": 0.91, "dimensions_of_bonding": 3, "is_polar": false, "nearest_neighbours_Å": {"Mn–Pd": 2.75, "Pd–Pd": 2.75, "Pd–Au": 2.77}, "neighbours": {"Mn": "12 Pd (8 at 2.75 and 4 at 2.77 Å) [cuboctahedron]", "Pd1": "8 Pd at 2.75 Å and 4 Mn at 2.77 Å [cuboctahedron]", "Pd2": "4 Au at 2.77 Å and 8 Pd at 2.83 Å [cuboctahedron]", "Pd3": "2 Mn at 2.75 Å, 8 Pd (2 at 2.75, 4 at 2.77 and 2 at 2.83 Å) and 2 Au at 2.83 Å [cuboctahedron]", "Au": "12 Pd (4 at 2.77 and 8 at 2.83 Å) [cuboctahedron]"}, "shortest_distances_of_other_pairs_Å": {"Mn–Mn": 3.92, "Au–Au": 3.92, "Mn–Au": 3.96}, "lowest_mixture_of_other_formulas": [{"formula": "MnPd5Au2", "space_group": "Pbam", "share_of_atoms": 0.5, "formation_energy_eV_per_atom": -0.249, "structure_is_by_analogy": true}, {"formula": "MnPd7", "space_group": "Fm-3m", "share_of_atoms": 0.5, "formation_energy_eV_per_atom": -0.198, "structure_is_from": "OQMD"}], "energy_above_that_mixture_meV_per_atom": 4}, "structure": {"cell": {"a": 3.922, "c": 7.91}, "sites": [["Mn", "1a", 0, 0, 0], ["Pd", "1c", 0.5, 0.5, 0], ["Pd", "1d", 0.5, 0.5, 0.5], ["Pd", "4i", 0, 0.5, 0.2429], ["Au", "1b", 0, 0, 0.5]], "relaxed_in": "r²SCAN", "before_relaxation": {"source": "a calculated one from the Alexandria database", "space_group": "P4/mmm", "cell": {"a": 3.953, "c": 7.963}, "sites": [["Mn", "1a", 0, 0, 0], ["Pd", "1c", 0.5, 0.5, 0], ["Pd", "1d", 0.5, 0.5, 0.5], ["Pd", "4i", 0, 0.5, 0.242], ["Au", "1b", 0, 0, 0.5]]}}, "notes_on_the_results": {"notes": ["The relaxed crystal is itself among the listed phases, one from Alexandria."]}, "run_times": {"relaxation_and_ground_state": ["The learned potential PET-OMat, first guess at the structure, which DFT may not use (8 atoms): 8 s on 4 vCPUs (AMD EPYC).", "r²SCAN single point, 11 runs (spin-polarised): from 9 s (8 atoms, 64 k-points) to 34 s (8 atoms, 784 k-points) on 4 vCPUs (AMD EPYC), summing to 3.6 min.", "r²SCAN single point, 3 runs (16 atoms, spin-polarised): from 15 s (150 k-points, light settings) to 34 s (392 k-points) on 16 vCPUs (AMD EPYC), summing to 64 s.", "r²SCAN relaxation (8 atoms, 294 k-points, spin-polarised, 5 steps): 11 s on 16 vCPUs (AMD EPYC).", "r²SCAN single point with band energies (16 atoms, 392 k-points, bands at 111 k-points, spin-polarised): 32 s on 16 vCPUs (AMD EPYC).", "r²SCAN single point with density of states (16 atoms, 98 k-points, 784-point k-mesh for the density of states, spin-polarised): 23 s on 16 vCPUs (AMD EPYC).", "r²SCAN+SOC single point with density of states (16 atoms, 98 k-points, 784-point k-mesh for the density of states): 75 s on 16 vCPUs (AMD EPYC).", "Together these used 70 vCPU-minutes."]}}